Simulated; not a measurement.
{"material": "amorphous SiO₂/largely crystalline HfO₂ with an oxide layer of 75% Ce and 25% Nb", "family": "dipole layers between amorphous silica and largely crystalline hafnia", "design": {"dopant": "Nb", "codopant": "Ce", "share": 75}, "added_cations_1e14_per_cm2": {"Ce": 5.44, "Nb": 1.81}, "method": "Learned potentials made this structure. NEP89 quenched the two films, and PET-MAD relaxed them, and then, with every mass set to 25 u, melted the middle of the stack at 5000 K, held it at 3200 K for 4.5 ps, cooled it to 1400 K in 9 ps and then to 100 K, and relaxed it. r²SCAN at 500 eV (PAW, Γ point, dipole correction) then relaxed it for up to 12 steps, towards 0.12 eV/Å. Atoms tagged 0 stayed where the potentials put them, and those tagged 2 moved as one body. The undoped stacks' and crystalline oxides' values were calculated beforehand in the DFT code, with the same PAW files. A threshold shift is the vacuum step of a blank, which is the same stack with a layer of HfO₂, less this stack's.", "check_against_measurements": "This method missed its check: for six elements, differences between mean shifts were 0.32 V off, where 0.25 was allowed and predicting no change gives 0.44. That supports a large change's direction, and not its size. The other quantities are unchecked. No measured shift was compared for Ce. No measured shift was compared for Nb.", "limits": "There is no silicon channel, gate metal or fixed charge, and the layer was put at the interface by hand. The potentials have no explicit long-range electrostatics. PET-MAD's energies favour large dipoles more than r²SCAN's do, so it probably exaggerates differences between layers. The slab's free faces can set its gap. The melt's height is fixed by an assumed volume for each oxide, which the added thickness mostly repeats.", "note": "This is one small glass. Its step scatters from glass to glass by 0.6 to 1.2 V, depending on the layer, so only the mean of many is a prediction. A state's shares are as the DFT code divides it among the atoms, and another division would give other shares.", "zero_of_the_shifts": "The blank only adds HfO₂ to HfO₂, which should shift nothing, yet its vacuum step lies 0.26 ± 0.05 V from that of the stack with no layer, for an unknown cause. So the zero of these shifts is unsure by about that much, and those from the blank were mostly more negative than the measured ones.", "threshold_shift_of_all_cells_V": {"mean": -0.548, "standard_error": 0.058, "cells": 121, "mean_from_the_stack_with_no_layer": -0.285}, "r2SCAN": {"vacuum_step_hafnia_less_silica_eV": -1.223, "slab_gap_eV": 1.345, "highest_filled_state_shares": {"O": 0.92, "Si": 0.01, "Hf": 0.04, "Ce": 0.03, "Nb": 0.0}, "lowest_empty_state_shares": {"O": 0.05, "Si": 0.0, "Hf": 0.0, "Ce": 0.95, "Nb": 0.0}, "threshold_shift_V": -0.116, "largest_force_left_eV_per_angstrom": 0.491, "dopants": {"Ce": {"effective_coordination_number": 4.42, "oxygen_bond_angstrom": 2.189, "share_of_its_oxygens_on_Si": 0.44, "share_of_its_oxygens_on_Hf": 0.48}, "Nb": {"effective_coordination_number": 4.84, "oxygen_bond_angstrom": 1.948, "share_of_its_oxygens_on_Si": 0.5, "share_of_its_oxygens_on_Hf": 0.5}}, "Si_O_Si_bridges": 37, "oxygens_on_one_Si": 22, "O_O_bonds": 0}, "structure_from_the_learned_potentials": {"cell_angstrom": [10.5, 10.5, 30.0], "elements": "O Si O O O O Si O O O Si O O O Si O O Si O Si O Si O O O Si O Si Si O Si Si O O O O Si O O O O O Si O O O O O Si Si Si Si O O O O O O O O Si O O Si Si Si O O Si O Si O Hf O O O Hf Hf Hf O O O Hf Hf O O O Hf Hf O O Hf O O O O Hf O O Hf Hf Hf O O O O O O Hf O Hf O O O O O Hf O Hf Hf O Hf O Hf O O O O O O Hf O Hf O O O O O Hf Hf O O O O O O O O Ce O O Ce Ce Ce Nb O O O O Ce Nb O O O Ce O O O O", "tags": "1010111101100101101110101000101111011100001000010010101001000001011011002222222111221221121211111221122211222111212121212121212122112212121112111111111111111111111111111", "positions_angstrom": [[3.939, 3.195, 17.214], [9.276, 6.598, 8.984], [2.027, 10.341, 11.151], [2.996, 5.014, 5.266], [5.964, 4.096, 14.696], [9.181, 0.229, 10.41], [9.975, 4.868, 14.214], [9.911, 8.234, 11.302], [1.563, 6.036, 6.997], [8.374, 6.09, 10.243], [2.036, 10.464, 12.782], [9.256, 2.443, 7.551], [2.486, 1.594, 8.991], [3.591, 10.413, 13.289], [8.118, 1.306, 7.44], [1.174, 2.709, 11.272], [2.481, 3.594, 13.538], [5.619, 5.34, 8.538], [4.359, 0.933, 10.935], [3.085, 0.474, 10.06], [1.139, 9.289, 13.497], [3.418, 9.474, 7.52], [7.19, 7.055, 12.15], [8.483, 7.932, 8.465], [0.184, 5.049, 10.896], [4.455, 5.193, 5.969], [5.246, 6.572, 5.607], [1.819, 4.564, 6.334], [6.203, 7.734, 13.3], [4.248, 5.209, 7.627], [1.251, 2.826, 12.9], [0.105, 3.524, 10.385], [10.366, 3.53, 13.374], [8.387, 4.833, 14.459], [0.328, 7.123, 8.93], [1.265, 1.266, 13.302], [8.671, 2.486, 20.132], [0.054, 0.368, 15.607], [0.644, 3.569, 8.838], [4.739, 2.2, 7.684], [10.146, 8.079, 6.556], [4.772, 8.794, 6.945], [7.252, 3.898, 13.77], [6.522, 4.073, 8.018], [7.016, 1.912, 6.406], [3.622, 9.763, 9.123], [6.17, 6.789, 8.065], [7.094, 1.096, 11.49], [5.922, 2.996, 6.927], [5.887, 7.631, 6.692], [8.163, 1.482, 10.281], [8.675, 8.676, 7.04], [3.598, 5.586, 15.23], [8.685, 10.321, 7.088], [9.076, 2.848, 10.4], [0.257, 4.085, 6.231], [2.465, 3.141, 6.855], [7.759, 2.326, 13.887], [2.119, 8.528, 7.374], [7.323, 1.287, 8.855], [10.026, 3.853, 7.684], [3.101, 0.407, 6.788], [5.366, 3.873, 5.667], [7.107, 5.699, 11.188], [0.922, 7.451, 7.436], [0.021, 9.482, 14.731], [2.514, 6.681, 12.998], [9.201, 5.213, 8.085], [3.628, 6.778, 14.171], [5.814, 5.433, 10.168], [3.167, 1.871, 7.535], [7.318, 8.254, 6.202], [9.713, 2.481, 23.204], [8.358, 9.485, 24.664], [3.108, 5.981, 24.674], [8.358, 5.98, 24.666], [9.726, 5.98, 23.197], [7.057, 4.228, 24.303], [9.726, 9.482, 23.196], [10.098, 6.007, 21.121], [4.834, 2.48, 21.093], [2.446, 8.449, 19.559], [1.811, 7.73, 24.304], [7.063, 7.731, 24.296], [0.311, 9.938, 18.163], [8.3, 0.745, 22.714], [5.908, 2.483, 24.732], [4.085, 10.054, 15.416], [6.317, 7.792, 20.634], [3.05, 4.223, 22.723], [10.027, 2.729, 21.008], [1.804, 0.733, 24.311], [0.05, 4.667, 18.943], [2.689, 9.447, 17.102], [2.578, 3.688, 19.745], [2.903, 1.134, 15.741], [3.994, 9.651, 18.804], [0.656, 2.481, 24.734], [5.579, 4.228, 22.919], [1.442, 0.867, 17.147], [8.924, 5.987, 19.347], [4.474, 5.981, 23.202], [0.33, 4.228, 22.921], [5.918, 5.986, 24.724], [0.273, 8.252, 15.755], [5.298, 4.251, 19.156], [3.062, 7.733, 22.72], [5.578, 0.735, 22.92], [4.462, 2.482, 23.211], [0.173, 4.683, 15.688], [4.036, 2.498, 19.051], [5.196, 7.748, 18.952], [5.919, 9.48, 24.726], [2.799, 0.882, 18.783], [5.589, 7.733, 22.908], [5.21, 9.53, 17.067], [7.057, 0.734, 24.303], [8.181, 3.893, 19.452], [4.473, 9.483, 23.204], [9.1, 9.612, 19.207], [3.1, 2.484, 24.692], [0.993, 7.762, 20.773], [8.301, 4.222, 22.715], [6.326, 4.251, 20.802], [0.667, 5.984, 24.728], [7.311, 2.377, 21.058], [3.107, 9.484, 24.676], [2.367, 6.441, 17.665], [0.33, 0.735, 22.92], [3.049, 0.745, 22.725], [0.974, 4.307, 20.685], [10.426, 7.524, 19.018], [1.805, 4.228, 24.31], [8.35, 2.483, 24.683], [4.961, 6.745, 13.222], [0.34, 7.732, 22.911], [4.895, 6.005, 21.108], [8.313, 7.733, 22.71], [6.18, 0.662, 20.865], [1.248, 8.087, 17.491], [8.717, 1.108, 19.32], [0.666, 9.478, 24.727], [6.157, 9.238, 12.629], [7.878, 7.801, 19.019], [10.098, 9.285, 20.995], [10.323, 6.252, 13.508], [0.585, 2.59, 17.51], [4.817, 9.488, 21.009], [3.968, 3.481, 15.113], [4.924, 2.433, 13.075], [6.749, 7.834, 14.828], [8.383, 9.385, 11.829], [8.044, 0.926, 15.427], [3.632, 5.873, 19.159], [9.774, 3.96, 17.164], [7.355, 9.583, 20.582], [2.056, 6.021, 20.718], [5.341, 0.798, 19.089], [8.527, 2.69, 16.628], [0.891, 6.843, 11.805], [5.379, 0.837, 12.572], [5.811, 0.445, 14.676], [9.052, 9.68, 13.997], [7.339, 6.011, 20.673], [6.843, 8.038, 16.961], [8.654, 5.593, 17.411], [7.159, 4.425, 12.19], [8.079, 9.699, 17.148], [3.641, 8.199, 14.92]]}, "structure_after_r2SCAN": {"cell_angstrom": [10.5, 10.5, 30.0], "elements": "O Si O O O O Si O O O Si O O O Si O O Si O Si O Si O O O Si O Si Si O Si Si O O O O Si O O O O O Si O O O O O Si Si Si Si O O O O O O O O Si O O Si Si Si O O Si O Si O Hf O O O Hf Hf Hf O O O Hf Hf O O O Hf Hf O O Hf O O O O Hf O O Hf Hf Hf O O O O O O Hf O Hf O O O O O Hf O Hf Hf O Hf O Hf O O O O O O Hf O Hf O O O O O Hf Hf O O O O O O O O Ce O O Ce Ce Ce Nb O O O O Ce Nb O O O Ce O O O O", "tags": "1010111101100101101110101000101111011100001000010010101001000001011011002222222111221221121211111221122211222111212121212121212122112212121112111111111111111111111111111", "positions_angstrom": [[3.653, 3.639, 17.092], [9.276, 6.598, 8.984], [2.056, 10.545, 11.181], [2.996, 5.014, 5.266], [5.745, 4.357, 14.596], [9.194, 0.289, 10.426], [9.875, 4.84, 14.213], [10.06, 8.142, 11.494], [1.563, 6.036, 6.997], [8.329, 6.131, 10.23], [2.131, 10.798, 12.78], [9.256, 2.443, 7.551], [2.486, 1.594, 8.991], [3.631, 10.444, 13.328], [8.118, 1.306, 7.44], [1.032, 2.683, 11.208], [2.242, 4.383, 13.09], [5.619, 5.34, 8.538], [4.438, 0.939, 10.928], [3.145, 0.511, 10.053], [1.014, 9.886, 13.494], [3.418, 9.474, 7.52], [7.072, 7.162, 12.056], [8.483, 7.932, 8.465], [0.117, 5.066, 10.889], [4.455, 5.193, 5.969], [5.246, 6.572, 5.607], [1.819, 4.564, 6.334], [6.176, 7.905, 13.235], [4.248, 5.209, 7.627], [1.266, 3.169, 12.736], [0.012, 3.561, 10.34], [10.286, 3.515, 13.342], [8.286, 4.876, 14.388], [0.328, 7.123, 8.93], [1.868, 1.793, 13.33], [8.474, 2.83, 19.923], [-0.095, 0.805, 15.529], [0.644, 3.569, 8.838], [4.739, 2.2, 7.684], [10.146, 8.079, 6.556], [4.772, 8.794, 6.945], [7.056, 4.052, 13.732], [6.522, 4.073, 8.018], [7.016, 1.912, 6.406], [3.622, 9.763, 9.123], [6.17, 6.789, 8.065], [7.087, 1.22, 11.486], [5.922, 2.996, 6.927], [5.887, 7.631, 6.692], [8.139, 1.521, 10.275], [8.675, 8.676, 7.04], [3.432, 5.848, 15.183], [8.685, 10.321, 7.088], [8.984, 2.925, 10.338], [0.257, 4.085, 6.231], [2.465, 3.141, 6.855], [7.422, 2.453, 13.806], [2.119, 8.528, 7.374], [7.323, 1.287, 8.855], [10.026, 3.853, 7.684], [3.101, 0.407, 6.788], [5.366, 3.873, 5.667], [7.036, 5.787, 11.14], [0.922, 7.451, 7.436], [-0.105, 9.915, 14.669], [2.377, 7.521, 13.376], [9.201, 5.213, 8.085], [3.634, 7.171, 14.322], [5.739, 5.48, 10.153], [3.167, 1.871, 7.535], [7.318, 8.254, 6.202], [9.432, 2.877, 23.035], [8.077, 9.881, 24.495], [2.826, 6.377, 24.505], [8.076, 6.377, 24.496], [9.444, 6.376, 23.028], [6.775, 4.625, 24.134], [9.444, 9.878, 23.026], [9.854, 6.398, 20.964], [4.607, 2.893, 20.953], [2.169, 8.856, 19.423], [1.53, 8.127, 24.135], [6.781, 8.128, 24.126], [0.07, 10.323, 18.055], [8.018, 1.141, 22.545], [5.627, 2.879, 24.563], [3.935, 10.396, 15.441], [6.073, 8.084, 20.452], [2.768, 4.62, 22.554], [9.792, 3.095, 20.841], [1.522, 1.129, 24.142], [-0.064, 5.12, 18.804], [2.498, 9.798, 16.971], [2.384, 4.056, 19.633], [2.82, 1.515, 15.773], [3.785, 10.047, 18.81], [0.374, 2.877, 24.564], [5.297, 4.625, 22.75], [1.238, 1.242, 17.132], [8.733, 6.355, 19.135], [4.192, 6.378, 23.032], [0.048, 4.625, 22.752], [5.636, 6.382, 24.555], [0.122, 8.651, 15.64], [5.088, 4.636, 18.996], [2.78, 8.13, 22.55], [5.296, 1.131, 22.75], [4.18, 2.879, 23.041], [0.058, 4.623, 15.67], [3.841, 2.88, 18.912], [4.906, 8.063, 18.793], [5.637, 9.876, 24.556], [2.606, 1.245, 18.719], [5.307, 8.129, 22.738], [5.057, 10.034, 17.124], [6.775, 1.13, 24.134], [8.167, 4.132, 19.021], [4.191, 9.879, 23.034], [8.831, 9.886, 19.07], [2.818, 2.88, 24.523], [0.749, 8.132, 20.657], [8.019, 4.618, 22.546], [5.985, 4.649, 20.712], [0.385, 6.381, 24.559], [7.103, 2.874, 20.845], [2.826, 9.88, 24.506], [2.109, 6.836, 17.485], [0.048, 1.132, 22.751], [2.767, 1.141, 22.556], [0.762, 4.686, 20.548], [10.155, 7.925, 18.884], [1.523, 4.624, 24.141], [8.068, 2.879, 24.514], [4.832, 7.036, 13.203], [0.059, 8.128, 22.742], [4.659, 6.386, 20.952], [8.031, 8.13, 22.541], [6.094, 1.058, 20.718], [1.022, 8.496, 17.4], [8.332, 1.361, 19.29], [0.384, 9.875, 24.558], [6.204, 9.414, 12.602], [7.589, 8.117, 18.811], [9.846, 9.657, 20.846], [10.339, 6.229, 13.586], [0.254, 2.806, 17.722], [4.583, 9.893, 20.823], [3.707, 3.768, 14.958], [4.723, 2.497, 13.105], [6.842, 7.936, 14.706], [8.524, 9.339, 11.789], [7.887, 1.153, 15.425], [3.358, 6.202, 18.936], [9.509, 4.188, 17.184], [7.105, 9.861, 20.454], [1.831, 6.412, 20.537], [5.174, 1.239, 19.002], [8.279, 2.919, 16.531], [1.084, 6.636, 12.003], [5.436, 0.976, 12.589], [5.749, 0.552, 14.706], [8.935, 10.002, 13.922], [7.124, 6.3, 20.438], [6.453, 8.405, 16.754], [8.561, 5.909, 17.213], [7.025, 4.542, 12.158], [7.865, 9.993, 16.998], [4.126, 8.359, 15.299]]}, "run_times": ["melt and quench of 2 cells with the learned potential PET-MAD, 64 runs (169 atoms): 2,095 to 5,695 s each on 4 vCPUs (AMD EPYC, Intel Xeon).", "r²SCAN relaxation, 127 runs (169 atoms): 546 to 6,864 s each on 16 vCPUs (AMD EPYC, Intel Xeon).", "HSE06 single point, 4 runs (169 atoms): 672 to 1,962 s each on 16 vCPUs (AMD EPYC, Intel Xeon).", "r²SCAN relaxation, with no result as it passed its time limit: 21,604 s on 16 vCPUs (Intel Xeon)."]}